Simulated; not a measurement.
{"formula": "GeSe2", "space_group": "I-42d", "property": "a dopant's or impurity's charge states, levels and formation energy", "of": {"defect": "B on Ge's site"}, "series": ["Guests on Ge's site in GeSe2 (I-42d)", "B on Ge's site in different crystals"], "results": {"r²SCAN+rVV10": {"method": {"name": "r²SCAN+rVV10 supercell at one k-point, searched from several starting structures in PBEsol, corrected for its size, and set against HSE06's band edges, with the energies of the states that are stable or nearly so from a larger supercell of 96 atoms", "program": "VASP 6.6.1 for the supercells and the alignment of the band edges, and our DFT code for the host's permittivities, gap in HSE06 and competing phases, with our own scripts for the search, the relaxations and the size correction", "known_error": "As it's run here, 23 levels of single acceptors were 0.20 eV from measured ones on average, or 48% of their mean depth, and mostly too deep. It gave no value for 1 more, which may be the harder ones. The tests of the method as it's run here weren't blind: the calculation, and our rules for which values count, were refined after results on those cases had been seen, though nothing was fitted to them. With earlier builds and no larger supercell, a blind test missed our pass mark on 15 acceptors, whose depths were 0.20 eV from measured ones on average (75% of the mean depth), and mostly too large. Localised holes have come out as much as 0.8 eV too deep, which for Zn in Ga₂O₃ was 108% of the measured depth. Formation energies were checked only for 8 interstitial 3d metals in Si, and were 0.43 eV (16%) from measured ones on average, and mostly too low.", "formation_energies": "They are VASP's, all raised by 0.01 eV, which is our DFT code's difference from it on single points at a charge of −1, each with its own elements. That is because VASP's PAW files here are lighter."}, "values": {"host_band_gap_in_HSE06_eV": 2.38, "stable_charges": [1, 0, -1], "transition_levels": [{"charges": "+1/0", "above_valence_band_eV": null, "below_conduction_band_eV": null}, {"charges": "0/-1", "rests_on": "the carrier's orbital in the distorted cell without it, which avoids self-interaction", "above_valence_band_eV": 0.59, "below_conduction_band_eV": 1.79, "kind": "hole localised at the defect"}], "formation_energy_with_fermi_level_at_valence_band_top_eV": {"+1": 0.64, "0": 0.79, "-1": 1.38}, "formation_energy_with_fermi_level_in_mid_gap_eV": 0.19, "growth_for_these_energies": {"favours_the_defect": "most", "chemical_potentials_from_elements_at_0_K_eV": {"B": -0.44, "Ge": -0.84}, "in_equilibrium_with": ["solid BSe₂ from the Materials Project"]}, "unpaired_electrons": {"+1": 0, "0": 1, "-1": 0}, "capture_of_a_carrier": {"charge_before": 0, "captures": "electron", "zero_phonon_line_eV": 1.79, "relaxation_energy_eV": 0.52, "mean_phonon_energy_meV": 30, "huang_rhys_factor": 17.6, "classical_barrier_to_nonradiative_capture_eV": 0.76, "emission_peak_if_radiative_eV": 1.26, "emission_width_at_300_K_eV": 0.41}}, "bader_charges": {"method": "Bader's partition of r²SCAN+rVV10's density in our DFT code, on VASP's structures and spins, in units of e. They are usually much smaller than formal charges.", "by_the_cell's_charge": {"+1": {"guest": 0.96, "atom_that_it_replaces": 1.01, "nearest_neighbours": [{"element": "Se", "count": 3, "mean_charge": -0.54, "in_the_perfect_crystal": -0.5}]}, "−1": {"guest": 0.86, "atom_that_it_replaces": 1.01, "nearest_neighbours": [{"element": "Se", "count": 4, "mean_charge": -0.54, "in_the_perfect_crystal": -0.5}]}}}, "second_code": {"method": "Our DFT code repeated the stable states in r²SCAN+rVV10 as single points on VASP's structures and spins, with its own PAW files and its own energies of the elements. It then searched each for a lower electronic state, with the spin free and the atoms held. The structures, the band edges, any change in a larger supercell and any hydrogen-like estimate are taken from the first calculation, so those aren't checked. For a localised carrier only the closed shell at its structure was repeated, since its energy is taken from that.", "levels_above_valence_band": {"(0/−1)": {"VASP_eV": 0.59, "dft_eV": 0.57, "difference_as_percent_of_the_gap": -0.5}}, "formation_energy_from_the_elements_in_mid_gap": {"dft_eV": 0.59, "difference_as_percent": 1.0}, "search_by_charge": {"+1": "It found no state more than 0.05 eV lower.", "−1": "It found no state more than 0.05 eV lower."}}}, "HSE06": {"method": {"name": "HSE06 supercell at one k-point, with the atoms relaxed from where r²SCAN+rVV10 left them after a search in PBEsol, and corrected for its size, with r²SCAN+rVV10's changes of energy in a larger supercell of 96 atoms", "program": "Our DFT code, after the semilocal runs in VASP 6.6.1, with our own scripts for the search, the relaxations and the size correction", "known_error": "As it's run here, 22 levels of single acceptors were 0.12 eV from measured ones on average, or 29% of their mean depth. It gave no value for 2 more, which may be the harder ones. The tests of the method as it's run here weren't blind: the calculation, and our rules for which values count, were refined after results on those cases had been seen, though nothing was fitted to them. It usually binds a localised hole less deeply than the study in r²SCAN does."}, "values": {"host_band_gap_eV": 2.45, "stable_charges": [1, -1], "further_charges_may_be_stable": true, "transition_levels": [{"charges": "+1/-1", "above_valence_band_eV": 0.43, "below_conduction_band_eV": 2.01}]}}, "DD-RSH-CAM": {"method": {"name": "DD-RSH-CAM supercell at one k-point, with the atoms relaxed from where r²SCAN+rVV10 left them after a search in PBEsol, and corrected for its size, with r²SCAN+rVV10's changes of energy in a larger supercell of 96 atoms", "program": "Our DFT code, after the semilocal runs in VASP 6.6.1, with our own scripts for the search, the relaxations and the size correction", "known_error": "As it's run here, 20 levels of single acceptors were 0.53 eV from measured ones on average, or 122% of their mean depth, and mostly too deep. We count that as a miss. It gave no value for 4 more, which may be the harder ones. The tests of the method as it's run here weren't blind: the calculation, and our rules for which values count, were refined after results on those cases had been seen, though nothing was fitted to them. Localised holes have come out over 1 eV too deep, which for Li in MgO is over 150% of the measured depth."}, "values": {"host_band_gap_eV": 2.85, "stable_charges": [1, -1], "further_charges_may_be_stable": true, "transition_levels": [{"charges": "+1/-1", "above_valence_band_eV": 0.63, "below_conduction_band_eV": 2.22}]}}}, "formation_energy_from_the_elements_in_mid_gap": {"about": "The guest comes from its element at 0 K, and any atom that it replaces returns to its own, so no compound limits their chemical potentials. The Fermi level is in the middle of HSE06's gap, and each method has its own lowest charge there. The elements have r²SCAN's structures and magnetic orders in each method, but for weak moments and moves worth under 0.05 eV, and any change that r²SCAN found in a larger supercell is added in each. Unless it's noted otherwise, the r²SCAN and rev-vdW-DF2 values are VASP's, shifted by our DFT code's difference from it on single points in r²SCAN. The HSE06 value comes from the same code and supercells as its levels, with no dispersion forces. The rev-vdW-DF2 value comes from single points in VASP on r²SCAN's structures and spins, at each charge within 0.5 eV of the lowest in r²SCAN. HSE06's and rev-vdW-DF2's formation energies haven't been checked against measurements.", "r²SCAN+rVV10": {"program": "VASP, shifted towards our DFT code", "charge": -1, "energy_eV": 0.59}, "HSE06": {"program": "our DFT code", "charge": -1, "energy_eV": 0.56, "by_charge_with_fermi_level_at_valence_band_top_eV": {"+1": 0.91, "−1": 1.78}}, "rev-vdW-DF2": {"program": "VASP, shifted towards our DFT code", "charge": -1}}, "explaining_quantities": {"about": "These are for the first supercell, and the charges that came out stable, except those whose energy is only an estimate. Each functional relaxes from the last one's structure, and stops once it's predicted to gain under 8 meV more (16 in r²SCAN, after its first step), so distances may be a few hundredths of an Å off its own minimum, or still the last one's. One k-point can split bonds that should be equal, by as much as 6% for a soft centre in a narrow gap, and so a splitting of that size doesn't show a real distortion. A guest's move off its site may be false too. Orbitals are Kohn–Sham ones at the supercell's one k-point, which misses the band edges, and count from that functional's own valence-band top with no correction for the cell's charge, so they aren't transition levels. The nearest atoms needn't all be bonded.", "host_band_edges_on_r²SCAN+rVV10's_structure_with_the_mean_potentials_aligned": {"r²SCAN+rVV10": {"valence_band_top_eV": 0.0, "conduction_band_bottom_eV": 1.8}, "HSE06": {"valence_band_top_eV": -0.28, "conduction_band_bottom_eV": 2.09}}, "host_static_permittivity_in_r²SCAN_principal_values": [9.4, 9.4, 10.5], "r²SCAN+rVV10": {"moments_and_shares": "within VASP's atomic spheres", "nearest_atoms_of_the_replaced_atom_Å": {"Se": [2.37, 2.37, 2.37, 2.37]}, "by_charge": {"+1": {"nearest_atoms_Å": {"Se": [1.93, 1.94, 2.0], "Ge": [3.3]}, "guest_off_its_site_Å": 0.65, "largest_move_of_a_host_atom_Å": 0.81, "the_cell's_moment_μB": 0, "highest_filled_orbital": {"eV": -0.12, "percent_on_the_guest": 0}, "lowest_empty_orbital": {"eV": 1.43, "percent_on_the_guest": 0}}, "0": {"nearest_atoms_Å": {"Se": [2.04, 2.04, 2.07, 2.1]}, "guest_off_its_site_Å": 0.19, "largest_move_of_a_host_atom_Å": 0.46, "percent_of_the_trapped_carrier_on_the_guest": 1}, "-1": {"nearest_atoms_Å": {"Se": [2.05, 2.06, 2.06, 2.06]}, "guest_off_its_site_Å": 0.02, "largest_move_of_a_host_atom_Å": 0.33, "the_cell's_moment_μB": 0, "highest_filled_orbital": {"eV": 0.01, "percent_on_the_guest": 0}, "lowest_empty_orbital": {"eV": 2.16, "percent_on_the_guest": 0}}}}, "HSE06": {"moments_and_shares": "Hirshfeld's and Voronoi's, in our DFT code", "nearest_atoms_of_the_replaced_atom_Å": {"Se": [2.36, 2.36, 2.36, 2.36]}, "by_charge": {"+1": {"nearest_atoms_Å": {"Se": [1.92, 1.93, 1.99], "Ge": [3.3]}, "guest_off_its_site_Å": 0.66, "largest_move_of_a_host_atom_Å": 0.81, "the_cell's_moment_μB": 0, "highest_filled_orbital": {"eV": -0.15, "percent_on_the_guest": 1}, "lowest_empty_orbital": {"eV": 2.13, "percent_on_the_guest": 2}}, "-1": {"nearest_atoms_Å": {"Se": [2.05, 2.05, 2.05, 2.06]}, "guest_off_its_site_Å": 0.01, "largest_move_of_a_host_atom_Å": 0.31, "the_cell's_moment_μB": 0, "highest_filled_orbital": {"eV": -0.01, "percent_on_the_guest": 2}, "lowest_empty_orbital": {"eV": 2.8, "percent_on_the_guest": 0}}}}, "DD-RSH-CAM": {"moments_and_shares": "Hirshfeld's and Voronoi's, in our DFT code", "nearest_atoms_of_the_replaced_atom_Å": {"Se": [2.36, 2.36, 2.36, 2.36]}, "by_charge": {"+1": {"nearest_atoms_Å": {"Se": [1.92, 1.93, 1.99], "Ge": [3.3]}, "guest_off_its_site_Å": 0.66, "largest_move_of_a_host_atom_Å": 0.81, "the_cell's_moment_μB": 0, "highest_filled_orbital": {"eV": -0.14, "percent_on_the_guest": 1}, "lowest_empty_orbital": {"eV": 2.56, "percent_on_the_guest": 2}}, "-1": {"nearest_atoms_Å": {"Se": [2.05, 2.05, 2.06, 2.06]}, "guest_off_its_site_Å": 0.01, "largest_move_of_a_host_atom_Å": 0.32, "the_cell's_moment_μB": 0, "highest_filled_orbital": {"eV": 0.0, "percent_on_the_guest": 2}, "lowest_empty_orbital": {"eV": 3.23, "percent_on_the_guest": 0}}}}}, "structure": {"host": {"relaxed_in": "r²SCAN+rVV10", "relaxed_by": "our DFT code", "cell": {"a": 5.793, "c": 9.642}, "sites": [["Ge", "4a", 0, 0, 0], ["Se", "8d", 0.2477, 0.25, 0.125]], "starting_structure": "a calculated one from the Materials Project"}, "defect_in_r²SCAN+rVV10": {"supercell_vectors_Å": [[-11.586, 0.0, 0.0], [0.0, -11.586, 0.0], [-5.793, -5.793, 9.642]], "the_16_nearest_atoms_from_the_guest_by_charge_Å": {"+1": [["Se", -0.85, -1.63, 0.57], ["Se", -0.72, 1.08, -1.45], ["Se", 1.64, 0.84, 0.76], ["Ge", 0.56, 2.59, 1.97], ["Ge", -2.37, -0.17, -2.67], ["Ge", 0.57, -2.87, 2.06], ["Se", -0.97, 1.26, 3.25], ["Se", 2.34, -2.06, -1.91], ["Se", -3.79, 1.29, 0.83], ["Se", 2.06, -1.51, 3.3], ["Se", -0.87, 4.11, 0.84], ["Se", -0.96, -1.58, -3.97], ["Se", -3.87, -1.63, -1.55], ["Se", 2.09, 1.24, -3.95], ["Ge", 3.64, -0.29, -2.97], ["Se", -0.92, -4.48, -1.49]], "0": [["Se", -1.25, 1.3, -0.95], ["Se", 1.28, -1.27, -0.96], ["Se", -1.17, -1.08, 1.32], ["Se", 1.17, 1.1, 1.34], ["Ge", -2.78, -0.01, -2.19], ["Ge", 2.8, 0.06, -2.19], ["Ge", 0.08, -2.78, 2.53], ["Ge", -0.07, 2.82, 2.54], ["Se", -1.44, -1.5, -3.47], ["Se", 1.45, 1.53, -3.49], ["Se", 1.53, -1.42, 3.83], ["Se", -1.5, 1.47, 3.86], ["Se", -4.29, -1.42, -1.0], ["Se", -1.42, -4.33, -1.01], ["Se", 4.31, 1.47, -1.0], ["Se", 1.45, 4.36, -1.0]], "-1": [["Se", -1.25, -1.28, 1.0], ["Se", 1.24, 1.25, 1.06], ["Se", -1.25, 1.27, -1.04], ["Se", 1.28, -1.23, -1.04], ["Ge", 0.03, -2.76, 2.32], ["Ge", -2.75, 0.0, -2.34], ["Ge", 2.79, 0.05, -2.32], ["Ge", -0.02, 2.77, 2.35], ["Se", 1.53, -1.41, 3.59], ["Se", -1.42, -1.5, -3.62], ["Se", 1.44, 1.51, -3.64], ["Se", -1.49, 1.44, 3.68], ["Se", -4.34, 1.47, 1.16], ["Se", 1.46, 4.35, -1.14], ["Se", -1.43, -4.36, -1.16], ["Se", 4.38, -1.43, 1.14]]}}}, "notes": {"on all the methods": ["Charges from +1 to −1 were calculated, in a supercell of 48 atoms whose images lie 11.6 Å apart. There, at one mean-value k-point, away from Γ, VASP relaxed 44 defect structures with PBEsol, and then, with r²SCAN+rVV10, the best at each charge that the defect held. A relaxation stops, often at its first step in the second functional, once it is predicted to gain under 4 meV more in the first or 8 meV in the second (16 after its first step), and that gain is counted. One that runs out of steps may have up to 50 meV left. The size correction (after Kumagai and Oba) uses a static permittivity of 9.4 to 10.5 by axis. Of the structures in PBEsol, 28 began from random distortions, at charges of +1, 0 and −1. Where PBEsol left other forms near the best there, the lowest few were relaxed in r²SCAN+rVV10 too. Last, two in PBEsol began from the best structure of a nearby charge. That stage, with its finds carried to nearby charges, lowered the first supercell's own state by 0.26 eV at +1.", "This B has no valence electron left to give once the defect's charge is −1, so at +1 the further holes are on the host's atoms.", "Only the nearest neighbours are listed, so longer bonds may be left out.", "Every value leaves out spin–orbit coupling, which in r²SCAN+rVV10 narrows the host's gap by 0.06 eV (4%).", "The host was relaxed with its symmetry kept. On a coarser k-mesh that both codes took, VASP's gap with the supercell's PAW files differs from our DFT code's in HSE06 by +0.000 eV (+0.0%), and in DD-RSH-CAM by −0.019 eV (−0.7%).", "DD-RSH-CAM's share of exact exchange comes from the electronic permittivity in r²SCAN, and wasn't made self-consistent. Fitted to the screening in the random-phase approximation on r²SCAN's bands, its inverse range is 1.19 Å⁻¹.", "The search can still miss a lower structure. In 91 settled defects of a random sample, twelve further random starting structures at each charge that they held lowered the least energy at some Fermi level by over 0.1 eV in 11, in r²SCAN's first supercell. The median of those falls was 0.4 eV (17% of the gap), and the largest 1.9 eV. Counting unstable charges too, 27 of 424 states fell by over 0.1 eV. This record's values include no such further random structures.", "At a charge of +1, the stage with random starts replaced the search's earlier state, for a gain of under 0.5 eV. That earlier state didn't go on to any larger supercell or hybrid, where it could be the lower. ", "To scale any error here, 0.1 eV is 4.2% of this crystal's gap in HSE06. The tests and other runs of ours that the methods' notes cite mostly used earlier builds of the programs."], "on r²SCAN+rVV10": ["Aligned by the mean electrostatic potential, HSE06's valence-band top lies 0.28 eV below r²SCAN+rVV10's, and its conduction-band bottom 0.29 eV above r²SCAN+rVV10's, whose gap is 1.80 eV with the supercell's settings. Unless it is said below, a deep level stays put while those edges move, so its depth changes by that edge's shift.", "With r²SCAN+rVV10, VASP also relaxed the states that are stable or nearly so in a larger supercell, of 96 atoms whose images lie 15.1 Å apart, and corrected them likewise. That changed their energies by +0.07 eV at +1, −0.04 eV at 0, −0.04 eV at 0 with the hole trapped and −0.04 eV at −1. The results include those changes, while the structures and the relaxation that follows a capture are the first cell's. Any other charge takes the change of the nearest one that was repeated without a trapped carrier. Counting from the valence-band top, the first cell alone gave (+1/0) unsettled at 0.26 eV; (0/−1) at 0.58 eV.", "The level (+1/0) isn't settled, since if the localised hole comes out too deep, it comes out too near the valence band. The crossing (+1/−1) doesn't depend on that, and lies 0.37 eV above the valence-band top. At the level (0/−1) the hole is localised on a pair of Se that were 3.56 Å apart. Its energy is taken from the orbital that it empties, in the distorted cell with that orbital filled, since r²SCAN would spread it out, and moves with the valence-band top from r²SCAN to HSE06.", "At a charge of −1, it has 4 Se at 2.06 Å, where Ge had 4 Se at 2.37 Å. At a charge of +1, it has 3 Se at 1.93 to 2.00 Å, where Ge had 4 Se at 2.37 Å (of which 1 Se is now 3.65 Å away), and lies 0.7 Å off the site, and 2 Se atoms have moved 0.7 to 0.8 Å off their sites, and two Se have formed a bond of 2.38 Å. At a charge of 0 the defect has the localised hole. It is shared by two Se, which close from 3.56 to 3.20 Å and hold 40% of its orbital each.", "At a charge of 0 the defect can capture an electron from the conduction-band bottom, which frees 1.79 eV. The atoms then move, by 4.1 amu^½ Å in mass-weighted distance, and give 0.52 eV to phonons, so the emission peaks at 1.26 eV. Of that relaxation, 0.07 eV is the correction for the cell's size, mostly for the ions' polarisation beyond it. The motion and its forces are only those within the cell. By the forces that set off that motion, the phonons' mean energy is 30 meV, and so the Huang–Rhys factor is 18. That makes the band 0.29 eV wide at half its height in the cold, and 0.41 eV at 300 K. The two states' parabolas cross 0.76 eV up, which is the classical barrier to capture without light. Any error in HSE06's gap passes into these energies. Stiff modes rule the phonons' mean energy, so the Huang–Rhys factor is a lower bound. In our tests of an earlier version of this method in GaN, emission peaks were 0.15 to 0.9 eV too low, or 4 to 26% of its gap.", "These numbers aren't settled, and are only for information. Counted from the valence-band top, the runs put the level (+1/0) at 0.15 eV.", "With the Fermi level less than 1.00 eV below the conduction-band bottom its energy is below zero, so it would form until it had pushed the Fermi level back.", "The charge 0 is stable by only 0.22 eV, which is within this method's error, so it may not be stable at all.", "The chemical potentials rest on energies at 0 K in r²SCAN+rVV10, by our DFT code, of the elements, the host and any competing phases, each relaxed within its symmetry and searched for lower magnetic states in small cells. Those phases were picked from lists of known and predicted crystals by earlier calculations and learned potentials' estimates, so one may have been missed. Unmeasured cells that seem to be only the host with a little of the guest weren't counted.", "The formation energy depends only on the difference between the two chemical potentials, and other pairs may give the same.", "The potentials depend on a compound of which our lists have no measured structure. If it isn't really so stable, the defect would usually cost less."], "on HSE06": ["Our DFT code then relaxed the perfect cell and four of the defect's structures in HSE06, on the same lattice but without dispersion forces. The perfect cell's atoms moved by up to 0.03 Å, which gained 0.05 eV, and the defect's structures were given the same moves beforehand. The valence-band top and the gap of 2.44 eV are HSE06's by our DFT code for the crystal's own cell, whose atoms were relaxed likewise, but on a k-mesh and with its symmetry kept. That widened the gap by 0.07 eV.", "At each structure's end our DFT code searched for a lower electronic state, with the net spin free. The atoms were held in that search, so it can miss a state that is lower only once they have moved. For the states that count it found none more than 0.03 eV lower.", "With r²SCAN+rVV10, VASP also relaxed the states that are stable or nearly so in a larger supercell, of 96 atoms whose images lie 15.1 Å apart, and corrected them likewise. That changed their energies by +0.07 eV at +1, −0.04 eV at 0 and −0.04 eV at −1. HSE06 wasn't run in that cell, and its energies at those charges are given the same changes. Any other charge takes the change of the nearest one that was repeated without a trapped carrier. Where its own hole is spread and not trapped, that state takes the change of the one without it.", "As the Fermi level rises through the gap, the defect's charge goes from +1 to −1. (+1/−1) lies 0.43 eV above the valence-band top and 2.01 eV below the conduction-band bottom. It takes more than one electron at once, but there the charge 0 lies 0.03 eV higher, so near that a negative U isn't shown.", "Counting from the valence-band top, the study from r²SCAN+rVV10's energies, in HSE06's gap of 2.38 eV on r²SCAN's structure, has (+1/0) unsettled at 0.15 eV; (0/−1) at 0.59 eV. That study's energy at a charge of 0 isn't plain r²SCAN's, whose self-interaction tends to spread a carrier. The trapped hole's energy is taken from its orbital, as calculated in the same structure without that carrier.", "At a charge of −1, it has 4 Se at 2.06 Å, where Ge had 4 Se at 2.36 Å. At a charge of +1, it has 3 Se at 1.92 to 1.99 Å, where Ge had 4 Se at 2.36 Å (of which 1 Se is now 3.70 Å away), and lies 0.7 Å off the site, and 2 Se atoms have moved 0.8 Å off their sites, and two Se have formed a bond of 2.37 Å.", "The defect's own relaxation in HSE06 gained 0.03 eV at +1, 0.01 eV at 0 and 0.02 eV at −1. With self-interaction taken out, the study in r²SCAN traps a hole 0.59 eV from the valence-band top, at a charge of 0. Methods can differ by half an eV or more on such a carrier, even on one structure.", "The following capture's numbers are only for information, and aren't settled, since one of its two states isn't counted as stable. At a charge of 0 the defect can capture an electron from the conduction-band bottom, which frees 2.04 eV. The atoms then move, by 4.1 amu^½ Å in mass-weighted distance, and give 0.58 eV to phonons, so the emission peaks at 1.46 eV. Of that relaxation, 0.08 eV is the correction for the cell's size, mostly for the ions' polarisation beyond it. The motion and its forces are only those within the cell. By the forces that set off that motion, the phonons' mean energy is 30 meV, and so the Huang–Rhys factor is 19. That makes the band 0.31 eV wide at half its height in the cold, and 0.43 eV at 300 K. The two states' parabolas cross 0.93 eV up, which is the classical barrier to capture without light. Any error in HSE06's gap passes into these energies. This capture is at the level (0/−1), 0.40 eV above the valence-band top and 2.04 eV below the conduction-band bottom. That isn't among the levels above, since the state at a charge of 0 misses being stable by 0.03 eV where it comes nearest. In that state, with one unpaired electron and 81% of the atoms' spin on two Se, it has 4 Se at 2.02 to 2.08 Å, where Ge had 4 Se at 2.36 Å.", "HSE06 often makes so wide a gap too narrow, by a few tenths of an eV or, in the widest, by over 2 eV, so levels may lie further from one edge or both than is given, and one just inside the true gap may be missed."], "on DD-RSH-CAM": ["Our DFT code then relaxed the perfect cell and four of the defect's structures in DD-RSH-CAM, on the same lattice but without dispersion forces. The perfect cell's atoms moved by up to 0.02 Å, which gained 0.07 eV, and the defect's structures were given the same moves beforehand. The valence-band top and the gap of 2.85 eV are DD-RSH-CAM's by our DFT code for the crystal's own cell, whose atoms were relaxed likewise, but on a k-mesh and with its symmetry kept. That widened the gap by 0.09 eV. DD-RSH-CAM's share of exact exchange falls from 100% at short range to 14% at long range, which is the inverse of the crystal's electronic permittivity, and is half way between at 0.4 Å.", "At each structure's end our DFT code searched for a lower electronic state, with the net spin free. The atoms were held in that search, so it can miss a state that is lower only once they have moved. For the states that count it found none more than 0.03 eV lower.", "With r²SCAN+rVV10, VASP also relaxed the states that are stable or nearly so in a larger supercell, of 96 atoms whose images lie 15.1 Å apart, and corrected them likewise. That changed their energies by +0.07 eV at +1, −0.04 eV at 0 and −0.04 eV at −1. DD-RSH-CAM wasn't run in that cell, and its energies at those charges are given the same changes. Any other charge takes the change of the nearest one that was repeated without a trapped carrier. Where its own hole is spread and not trapped, that state takes the change of the one without it.", "As the Fermi level rises through the gap, the defect's charge goes from +1 to −1. (+1/−1) lies 0.63 eV above the valence-band top and 2.22 eV below the conduction-band bottom. It takes more than one electron at once, but there the charge 0 lies 0.03 eV higher, so near that a negative U isn't shown.", "Counting from the valence-band top, the study from r²SCAN+rVV10's energies, in HSE06's gap of 2.4 eV, has (+1/0) unsettled at 0.15 eV; (0/−1) at 0.59 eV. That puts (0/−1) 1.79 eV below HSE06's conduction-band bottom. That study's energy at a charge of 0 isn't plain r²SCAN's, whose self-interaction tends to spread a carrier. The trapped hole's energy is taken from its orbital, as calculated in the same structure without that carrier.", "At a charge of −1, it has 4 Se at 2.06 Å, where Ge had 4 Se at 2.36 Å. At a charge of +1, it has 3 Se at 1.92 to 1.99 Å, where Ge had 4 Se at 2.36 Å (of which 1 Se is now 3.72 Å away), and lies 0.7 Å off the site, and 2 Se atoms have moved 0.8 Å off their sites, and two Se have formed a bond of 2.34 Å.", "The defect's own relaxation in DD-RSH-CAM gained 0.03 eV at +1, 0.01 eV at 0 and 0.01 eV at −1. With self-interaction taken out, the study in r²SCAN traps a hole 0.59 eV from the valence-band top, at a charge of 0. Methods can differ by half an eV or more on such a carrier, even on one structure.", "The following capture's numbers are only for information, and aren't settled, since one of its two states isn't counted as stable. At a charge of 0 the defect can capture an electron from the conduction-band bottom, which frees 2.25 eV. The atoms then move, by 4.2 amu^½ Å in mass-weighted distance, and give 0.62 eV to phonons, so the emission peaks at 1.63 eV. Of that relaxation, 0.08 eV is the correction for the cell's size, mostly for the ions' polarisation beyond it. The motion and its forces are only those within the cell. By the forces that set off that motion, the phonons' mean energy is 30 meV, and so the Huang–Rhys factor is 21. That makes the band 0.32 eV wide at half its height in the cold, and 0.44 eV at 300 K. The two states' parabolas cross 1.1 eV up, which is the classical barrier to capture without light. Any error in DD-RSH-CAM's gap passes into these energies. This capture is at the level (0/−1), 0.60 eV above the valence-band top and 2.25 eV below the conduction-band bottom. That isn't among the levels above, since the state at a charge of 0 misses being stable by 0.03 eV where it comes nearest. In that state, with one unpaired electron and 83% of the atoms' spin on two Se, it has 4 Se at 2.02 to 2.08 Å, where Ge had 4 Se at 2.36 Å."]}, "run_times": ["HSE06 single point, with a search for lower states, in our DFT code, 2 runs (48 atoms): 79 to 374 s each on 8 vCPUs (AMD EPYC, Intel Xeon).", "HSE06 relaxation, with a search for lower states, in our DFT code, 5 runs (48 atoms): 171 to 953 s each on 8 vCPUs (AMD EPYC, Intel Xeon).", "HSE06 band edges of the host in our DFT code (6 atoms): 10 s on 16 vCPUs (AMD EPYC).", "HSE06 relaxation of the host's own cell in our DFT code (6 atoms): 11 s on 8 vCPUs (AMD EPYC).", "HSE06 band edges of the host in our DFT code (6 atoms): 81 s on 8 vCPUs (Intel Xeon).", "DD-RSH-CAM single point, with a search for lower states, in our DFT code, 2 runs (48 atoms): 105 to 412 s each on 8 vCPUs (AMD EPYC, Intel Xeon).", "DD-RSH-CAM relaxation, with a search for lower states, in our DFT code, 5 runs (48 atoms): 342 to 1,123 s each on 8 vCPUs (Intel Xeon).", "DD-RSH-CAM band edges of the host in our DFT code (6 atoms): 13 s on 16 vCPUs (AMD EPYC).", "DD-RSH-CAM relaxation of the host's own cell in our DFT code (6 atoms): 17 s on 8 vCPUs (AMD EPYC).", "DD-RSH-CAM band edges of the host in our DFT code (6 atoms): 32 s on 8 vCPUs (Intel Xeon).", "HSE06 single point of a reference in our DFT code, 2 runs (2 to 12 atoms): 16 to 18 s each on 8 vCPUs (AMD EPYC).", "r²SCAN+rVV10 single point, with a search for lower states, in our DFT code, 4 runs (48 atoms): 61 to 111 s each on 8 vCPUs (AMD EPYC, Intel Xeon).", "r²SCAN+rVV10 single point of a reference in our DFT code, 2 runs (2 to 12 atoms): 3 s each on 8 vCPUs (AMD EPYC)."]}